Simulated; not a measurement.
{"formula": "CsTlNiBr4", "space_group": "P2_1/m", "property": "band gap", "method": {"name": "HSE06, without phonons or spin–orbit coupling, but for the values that name the coupling", "program": "dft", "known_error": "In our tests on 44 magnetic insulators of 3d metals, HSE06 missed the measured gap, mostly an edge of absorption, by 0.7 eV on average, and was usually too wide."}, "notes": ["Whether the gap is direct is judged in the zone of the magnetic cell, which is twice as large as the crystal's primitive cell and folds its bands.", "Excitations within a partly filled d shell can absorb light far below this gap.", "That is with the moments along c, and is only an estimate, since a magnet's band edges may be other states in the two methods.", "The remaining notes are on the crystal's structure and ground state.", "r²SCAN+U+rVV10 can choose the wrong magnetic order, or give one to a crystal that really has none."], "structure": {"cell": {"a": 6.53, "b": 7.385, "c": 9.866, "beta": 102.27}, "sites": [["Cs", "2e", 0.2214, 0.25, 0.4146], ["Tl", "2e", 0.6541, 0.25, 0.9681], ["Ni", "2e", 0.1016, 0.25, 0.799], ["Br", "2e", 0.1795, 0.25, 0.0486], ["Br", "2e", 0.7782, 0.25, 0.6331], ["Br", "4f", 0.2921, -0.0065, 0.7427]], "relaxed_in": "r²SCAN+U+rVV10 (U = 2.4 eV on Ni)", "starting_structure": "a calculated one from the Alexandria database"}, "values": {"band_gap_eV": 2.91, "gap_type": "indirect, but nearly direct", "least_direct_gap_eV": 2.94, "band_gap_with_spin_orbit_eV": 2.87, "sizes_of_the_largest_moments_within_atomic_spheres_μB": {"Ni": 1.64}}, "ground_state": {"method": "r²SCAN+U+rVV10", "program": "dft", "energy_above_hull_meV_per_atom": 63, "band_gap_eV": 2.15, "band_gap_with_spin_orbit_eV": 2.11, "magnetic_order": "antiferromagnetic"}, "notes_on_the_results": {"notes": ["The gap with spin–orbit coupling is HSE06's, less the 0.04 eV that the coupling takes from the gap in r²SCAN+U+rVV10 on this structure."]}, "run_times": {"this_property": ["HSE06 single point with band energies (28 atoms, 9 k-points, bands at 7 k-points, spin-polarised): 88 s on 32 vCPUs (Intel Xeon)."]}}